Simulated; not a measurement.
{"material": "P4₂/n Nb₃Si(110) on Im-3m W(110)", "family": "joints between two conductors", "design": {"substrate": "W", "film": "Nb3Si", "fit": 1}, "method": "One abrupt interface between two stoichiometric slabs in vacuum, at 0 K, with the film strained to the substrate. Indices are on the axes of each space group's standard setting. Each crystal was relaxed beforehand in r²SCAN+rVV10 in VASP. The learned potential PET-MAD ranked its faces and endings, and with D3 chose the arrangement, and but for magnetic metals and some other magnets set the film's thinning and inner displacements and each slab's far face, which DFT holds as they are. r²SCAN+rVV10 in our DFT code (PAW, 480 eV, dipole correction) relaxed up to 6 Å on each side of the interface, and the same atoms of each slab alone, for up to three pairs of endings. The values are those of the pair with the highest work of separation less the cost of its two cuts, which is the potential's less what the bare slabs gain in DFT.", "check_against_measurements": {"summary": "The works were compared with published values for 30 pairs. The 6 pairs of solid elements, whose values rest on estimated surface energies, were 0.27 J/m² off (root mean square), but the 24 of a metal on a carbide, nitride or boride, mostly measured as liquid drops and then raised by 28% (the median by which the solid metals' calculated surface energies exceed their liquids' measured surface tensions), were 1.3 J/m² too high on average, and their differences hardly beat predicting none (1.15 against 1.26 J/m²). The work functions of 41 faces, nearly all of elements, were 0.31 eV off, and 0.11 eV too low on average. Works between other compounds, and the distance, are unchecked. About a fifth of the library was added after this comparison: most of its magnets, ordered alloys and semimetals, every crystal of over 24 atoms, and those with Pr, Nd or a noble gas.", "properties": {"work of separation": {"bar": "missed, with an error in a change of 1.18 J/m², against a bar of 0.45 and 1.44 for predicting no change", "least_change_taken_as_resolved": "1.45 J/m²"}, "contact potential": {"bar": "missed, with an error in a change of 0.41 eV, against a bar of 0.30 and 0.82 for predicting no change", "least_change_taken_as_resolved": "0.45 eV"}}}, "warnings": ["Only those faces of Nb₃Si that have small cells were tried, so it may have one of lower energy.", "Nothing tests how far the two crystals would react in time, or whether this interface could be grown. Other faces, endings or oxygen contents can give very different values."], "substrate": {"formula": "W", "space_group": "Im-3m", "lattice_lengths_A": [3.159, 3.159, 3.159], "face": "(110)", "cells_in_the_ending": 1, "outer_planes_before_relaxing": "W, W at 2.2 Å", "bare_work_function_eV": 4.97}, "film": {"formula": "Nb3Si", "space_group": "P4_2/n", "lattice_lengths_A": [10.206, 10.206, 5.192], "face": "(110)", "cells_in_the_ending": 1, "outer_planes_before_relaxing": "Nb₆, Nb₂ at 0.3 Å, Nb₂ at 1.5 Å, Si₂ at 2.1 Å", "on_the_relaxed_bare_face": "each element's outermost atom lies at a depth of 0.0 Å for Nb and 2.1 Å for Si", "note": "The lattice lengths are the unstrained crystal's, and the bare levels the strained film's.", "bare_work_function_eV": 4.33}, "fit": "1 cell of Nb₃Si(110) on 11 of W(110), with [001] along [1-13], in 77.6 Å² and 130 atoms; the film is strained by +2.6% and +0.9% in the plane and −1.2% along its normal", "values": {"work_of_separation_J_per_m2": 5.73, "shortest_distance_across_A": 2.6, "contact_potential_eV": -0.64}, "standard_errors": {}, "definitions": {"work_of_separation_J_per_m2": "The energy to part the interface into two relaxed slabs, with the film still strained.", "shortest_distance_across_A": "The shortest distance between an atom of the substrate and one of the film.", "contact_potential_eV": "The film's work function less the substrate's, on the bare faces that join."}, "search": ["the learned potential PET-MAD, with D3's dispersion, relaxed 40 placings of 3 pairs of endings, and has a work of separation of 6.16 J/m² for this one", "Nb₃Si ends, before relaxing and in one cell of its face, in Nb₆, Nb₂ at 0.3 Å, Nb₂ at 1.5 Å, Si₂ at 2.1 Å"], "other_endings": ["in the same DFT with Nb₃Si ending in Nb₄, Nb₂Si₂ at 0.5 Å, Si₂ at 1.0 Å, Nb₂ at 1.6 Å, which ranks 0.71 J/m² behind: contact potential −1.17 eV and work of separation 4.79 J/m², with a bare work function of 3.80 eV for Nb₃Si and Si–W nearest across (its joined cell's furthest atom, of Si, moved 0.56 Å)", "in the same DFT with Nb₃Si ending in Nb₂, Si₂ at 0.6 Å, Nb₂Si₂ at 1.1 Å, Nb₄ at 1.5 Å, which ranks 0.96 J/m² behind: contact potential −0.79 eV and work of separation 4.79 J/m², with a bare work function of 4.18 eV for Nb₃Si and Si–W nearest across (its joined cell's furthest atom, of Nb, moved 0.87 Å)"], "bonding": "shortest distance across 2.60 Å (Nb–W, the film's atom first); contacts within 1.17 times their covalent radii and 0.7 Å of both atoms' shortest: Nb–W 45.1 per nm² at 2.60–3.46 Å", "structure": {"cell_A": [[0.912, 5.158, 0.0], [-14.59, 2.579, 0.0], [0.0, 0.0, 40.32]], "symbols": "W W W W W W W W W W W W W W W W W W W W W W W W W W W W W W W W W W W W W W W W W W W W W W W W W W W W W W W W W W W W W W W W W W Nb Nb Si Si Si Si Nb Nb Nb Nb Nb Nb Nb Nb Nb Nb Nb Nb Si Si Si Si Nb Nb Nb Nb Nb Nb Nb Nb Nb Nb Nb Nb Si Si Si Si Nb Nb Nb Nb Nb Nb Nb Nb Nb Nb Nb Nb Si Si Si Si Nb Nb Nb Nb Nb Nb Nb Nb Nb Nb", "substrate_atoms": 66, "positions_from_the_learned_potential_A": [[-10.94, 3.87, 7.3], [-11.85, 2.58, 9.46], [-10.94, 3.87, 11.68], [-11.85, 2.59, 13.93], [-10.95, 3.87, 16.18], [-11.89, 2.6, 18.42], [-11.85, 6.45, 7.3], [-12.77, 5.16, 9.46], [-11.85, 6.45, 11.68], [-12.76, 5.17, 13.93], [-11.85, 6.47, 16.18], [-12.77, 5.27, 18.44], [-8.21, 3.87, 7.3], [-9.12, 2.58, 9.46], [-8.21, 3.87, 11.68], [-9.12, 2.57, 13.93], [-8.21, 3.83, 16.17], [-9.09, 2.54, 18.39], [-9.12, 6.45, 7.3], [-10.03, 5.16, 9.46], [-9.12, 6.45, 11.68], [-10.03, 5.16, 13.93], [-9.12, 6.44, 16.17], [-10.04, 5.15, 18.4], [-5.47, 3.87, 7.3], [-6.38, 2.58, 9.46], [-5.47, 3.87, 11.68], [-6.39, 2.57, 13.92], [-5.48, 3.83, 16.15], [-6.34, 2.46, 18.46], [-7.29, 1.29, 7.3], [-7.29, 5.16, 9.46], [-7.3, 1.29, 11.68], [-7.3, 5.15, 13.93], [-6.39, 6.42, 16.16], [-7.28, 5.06, 18.37], [-2.73, 3.87, 7.3], [-3.65, 2.58, 9.46], [-2.74, 3.87, 11.68], [-3.65, 2.58, 13.91], [-2.75, 3.87, 16.1], [-3.68, 2.55, 18.37], [-4.56, 1.29, 7.3], [-4.56, 5.16, 9.46], [-4.56, 1.29, 11.68], [-4.57, 5.15, 13.91], [-4.57, 1.28, 16.12], [-4.59, 5.04, 18.31], [-13.68, 3.87, 7.3], [-14.59, 2.58, 9.46], [-13.68, 3.87, 11.68], [-14.58, 2.59, 13.92], [-13.67, 3.9, 16.16], [-0.01, 0.12, 18.4], [0.0, 3.87, 7.3], [-0.91, 2.58, 9.46], [0.0, 3.87, 11.68], [-0.9, 2.59, 13.91], [0.01, 3.91, 16.13], [-0.89, 2.69, 18.27], [-1.82, 1.29, 7.3], [-1.82, 5.16, 9.46], [-1.82, 1.29, 11.68], [-1.82, 5.16, 13.9], [-1.83, 1.32, 16.11], [-1.83, 5.22, 18.3], [-12.13, 6.63, 33.02], [-5.23, 3.12, 33.02], [0.04, 3.1, 33.01], [-7.18, 4.84, 33.01], [-10.64, 2.61, 32.57], [-3.36, 1.23, 32.57], [-0.73, 0.61, 32.37], [-7.95, 2.28, 32.37], [-9.62, 5.14, 32.18], [-2.36, 3.66, 32.18], [-12.52, 4.21, 31.78], [-4.77, 5.52, 31.78], [-11.6, 6.86, 30.44], [-4.81, 2.71, 30.44], [0.07, 3.46, 30.36], [-7.27, 4.48, 30.36], [-9.72, 2.53, 30.07], [-2.47, 0.98, 30.07], [-14.43, 3.41, 29.96], [-7.19, 1.77, 29.96], [-9.67, 5.21, 29.58], [-2.43, 3.6, 29.58], [-12.18, 4.37, 28.93], [-4.5, 5.26, 28.93], [-0.65, 2.2, 27.84], [-7.52, 5.92, 27.84], [-13.14, 7.17, 27.75], [-6.37, 2.95, 27.75], [-3.74, 2.49, 27.58], [-10.51, 6.7, 27.58], [-1.64, 4.87, 27.49], [-9.36, 3.74, 27.49], [-4.69, 5.32, 26.36], [-12.37, 4.37, 26.36], [-7.17, 4.45, 25.76], [0.18, 3.46, 25.76], [-3.35, 1.11, 25.35], [-10.58, 2.69, 25.35], [-7.97, 2.0, 25.24], [-0.67, 0.89, 25.22], [-2.33, 3.63, 25.07], [-9.57, 5.14, 25.12], [-5.16, 2.9, 24.71], [-12.0, 6.8, 24.7], [-4.44, 5.54, 23.39], [-12.22, 4.07, 23.46], [-7.29, 4.91, 23.15], [-0.08, 3.1, 23.18], [-2.57, 1.04, 22.94], [-9.74, 2.46, 22.97], [-7.04, 2.32, 22.83], [-14.51, 2.92, 22.8], [-2.65, 3.72, 22.48], [-9.95, 5.16, 22.61], [-5.07, 3.21, 21.14], [-11.93, 6.57, 21.1], [-8.15, 3.71, 20.72], [-0.29, 4.33, 20.7], [-6.23, 6.12, 20.67], [-13.75, 4.14, 20.66], [-11.03, 3.87, 20.64], [-3.31, 5.45, 20.61], [-9.08, 6.36, 20.55], [-1.98, 2.07, 20.53]], "relaxed_positions_A": [[-10.94, 3.87, 7.3], [-11.85, 2.58, 9.46], [-10.94, 3.87, 11.68], [-11.85, 2.58, 13.93], [-10.95, 3.87, 16.18], [-11.89, 2.6, 18.41], [-11.85, 6.45, 7.3], [-12.77, 5.16, 9.46], [-11.85, 6.45, 11.68], [-12.76, 5.17, 13.92], [-11.85, 6.47, 16.19], [-12.78, 5.26, 18.42], [-8.21, 3.87, 7.3], [-9.12, 2.58, 9.46], [-8.21, 3.87, 11.68], [-9.12, 2.58, 13.93], [-8.21, 3.84, 16.18], [-9.09, 2.54, 18.39], [-9.12, 6.45, 7.3], [-10.03, 5.16, 9.46], [-9.12, 6.45, 11.68], [-10.03, 5.16, 13.93], [-9.12, 6.44, 16.18], [-10.04, 5.15, 18.4], [-5.47, 3.87, 7.3], [-6.38, 2.58, 9.46], [-5.47, 3.87, 11.68], [-6.39, 2.57, 13.92], [-5.48, 3.83, 16.15], [-6.35, 2.49, 18.45], [-7.29, 1.29, 7.3], [-7.29, 5.16, 9.46], [-7.3, 1.29, 11.68], [-7.3, 5.15, 13.92], [-6.39, 6.42, 16.16], [-7.28, 5.06, 18.38], [-2.73, 3.87, 7.3], [-3.65, 2.58, 9.46], [-2.74, 3.87, 11.68], [-3.65, 2.58, 13.91], [-2.75, 3.87, 16.11], [-3.69, 2.56, 18.38], [-4.56, 1.29, 7.3], [-4.56, 5.16, 9.46], [-4.56, 1.29, 11.68], [-4.57, 5.15, 13.91], [-4.57, 1.28, 16.13], [-4.59, 5.06, 18.33], [-13.68, 3.87, 7.3], [-14.59, 2.58, 9.46], [-13.68, 3.87, 11.68], [-14.58, 2.59, 13.92], [-13.67, 3.89, 16.16], [-0.0, 0.1, 18.41], [0.0, 3.87, 7.3], [-0.91, 2.58, 9.46], [0.0, 3.87, 11.68], [-0.9, 2.58, 13.91], [0.01, 3.9, 16.14], [-0.9, 2.67, 18.28], [-1.82, 1.29, 7.3], [-1.82, 5.16, 9.46], [-1.82, 1.29, 11.68], [-1.82, 5.16, 13.91], [-1.83, 1.31, 16.12], [-1.83, 5.2, 18.31], [-12.12, 6.63, 33.04], [-5.22, 3.12, 33.04], [0.06, 3.1, 33.03], [-7.16, 4.84, 33.03], [-10.62, 2.61, 32.6], [-3.34, 1.23, 32.6], [-0.71, 0.62, 32.4], [-7.94, 2.28, 32.4], [-9.61, 5.14, 32.2], [-2.34, 3.67, 32.2], [-12.51, 4.22, 31.81], [-4.76, 5.52, 31.81], [-11.58, 6.87, 30.47], [-4.79, 2.72, 30.47], [0.09, 3.47, 30.39], [-7.25, 4.49, 30.39], [-9.7, 2.53, 30.1], [-2.45, 0.98, 30.1], [-14.41, 3.41, 29.98], [-7.18, 1.78, 29.98], [-9.65, 5.22, 29.6], [-2.42, 3.61, 29.6], [-12.16, 4.37, 28.95], [-4.49, 5.26, 28.95], [-0.64, 2.21, 27.87], [-7.5, 5.92, 27.86], [-13.13, 7.17, 27.78], [-6.35, 2.96, 27.77], [-3.72, 2.5, 27.6], [-10.49, 6.71, 27.61], [-1.62, 4.88, 27.51], [-9.35, 3.74, 27.51], [-4.67, 5.32, 26.39], [-12.36, 4.37, 26.38], [-7.15, 4.46, 25.79], [0.2, 3.47, 25.79], [-3.33, 1.11, 25.38], [-10.57, 2.69, 25.38], [-7.97, 1.99, 25.26], [-0.65, 0.9, 25.25], [-2.31, 3.64, 25.1], [-9.56, 5.15, 25.15], [-5.12, 2.92, 24.73], [-11.97, 6.78, 24.74], [-4.42, 5.56, 23.4], [-12.22, 4.06, 23.48], [-7.28, 4.94, 23.16], [-0.07, 3.06, 23.19], [-2.55, 1.06, 22.96], [-9.72, 2.44, 22.98], [-7.01, 2.34, 22.86], [-14.5, 2.88, 22.83], [-2.65, 3.72, 22.51], [-9.95, 5.15, 22.63], [-5.09, 3.25, 21.13], [-11.96, 6.56, 21.12], [-8.17, 3.72, 20.74], [-0.29, 4.33, 20.72], [-6.2, 6.14, 20.68], [-13.76, 4.13, 20.68], [-11.04, 3.84, 20.66], [-3.29, 5.47, 20.64], [-9.1, 6.36, 20.57], [-1.98, 2.09, 20.57]], "largest_force_eV_per_A": 0.026}, "run_times": ["structure search with the learned potential PET-MAD and D3 (130 atoms): 283 s on 16 vCPUs (AMD EPYC).", "r²SCAN+rVV10 relaxation of a slab in our DFT code, 7 runs (64 to 130 atoms): 73 to 966 s each on 16 vCPUs (AMD EPYC, Intel Xeon).", "r²SCAN+rVV10 single point of a slab in our DFT code, 7 runs (64 to 130 atoms): 37 to 238 s each on 16 vCPUs (AMD EPYC, Intel Xeon)."]}